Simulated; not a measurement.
{"formula": "Sr2PtSbN", "space_group": "P4/mmm", "property": "optical response and colour of a metal", "method": {"name": "r²SCAN+rVV10", "program": "dft", "known_error": "In our tests on 21 metals, its reflectance near 633 nm missed the measured one by 4 percentage points in the median, but by 19 to 28 in copper, TiN and AuAl₂, and in an earlier test by 38 in VN."}, "notes": ["The spectrum is that of independent particles, without local fields or spin–orbit coupling. The free electrons' damping isn't calculated, but taken as 0.1 eV. The transitions between bands are smeared by 0.1 eV, and their lifetimes, which would smooth peaks and dips, are left out.", "The lowest plasmon is taken as the first energy at which ε₁ rises through zero with an ε₂ under 2, or under 5 if that zero is sharp. The strongest peak of energy loss can lie far higher."], "caution": "Some of these results are doubtful; see the notes after them.", "values": {"unscreened_plasma_energy_of_free_electrons_eV": 4.78, "least_unscreened_plasma_energy_over_polarisations_eV": 1.28, "polarisation_of_plasmon_and_onset": "along c", "lowest_plasmon_eV": 7.5, "interband_onset_eV": 0.47, "reflectance_percent": {"450 nm": 47, "550 nm": 49, "633 nm": 46, "650 nm": 46}, "permittivity_at_633_nm": {"ε1": 2.7, "ε2": 4.3}, "interband_ε2": {"0.5 eV": 3.9, "0.75 eV": 4.9, "1 eV": 4.5, "1.25 eV": 5.0, "1.5 eV": 3.9, "2 eV": 4.1, "3 eV": 9.9, "5 eV": 5.5}, "colour_CIELAB": {"L*": 75, "a*": -4, "b*": 2, "C*": 4}, "sunlight_absorbed_by_an_opaque_piece_percent": 53, "daylight_through_a_10_nm_film_percent": 42, "width_of_hyperbolic_range_eV": 2.23, "absorption_of_a_small_sphere_in_water_um2_per_um3": {"400 to 700 nm": 21, "700 to 1350 nm": 3.1}, "mean_interband_ε2_from_800_to_2500_nm": 4.6}, "structure": {"cell": {"a": 5.672, "c": 3.762}, "sites": [["Sr", "2e", 0, 0.5, 0.5], ["Pt", "1a", 0, 0, 0], ["Sb", "1c", 0.5, 0.5, 0], ["N", "1b", 0, 0, 0.5]], "relaxed_in": "r²SCAN+rVV10", "starting_structure": "a calculated one from the Alexandria database"}, "ground_state": {"method": "r²SCAN+rVV10", "program": "dft", "energy_above_hull_meV_per_atom": 92, "magnetic_order": "none"}, "notes_on_the_results": {"notes": ["A reflectance is a flat surface's at normal incidence, and the colour is that of its mirror reflection in daylight. They and ε are means over polarisations. The film is free-standing, and the sunlight is AM1.5G. The sphere is far smaller than the wavelength, and a value for a range is a mean over photon energy.", "The crystal is so anisotropic that the film is calculated from the whole tensor of ε, and not from its mean. The film's value is the daylight that passes through flat grains which are much wider than the wavelength, averaged over all their orientations, for unpolarised light that falls face on. A single crystal 10 nm thick would pass 33 to 50%, depending on its orientation. A film whose grains are far smaller than its thickness would pass 43%, by Bruggeman's effective medium. We haven't tested either model of the grains against a measured film, and grains of a size between them can give a value outside both.", "The free electrons' plasma energy is 4.78 eV (1.3 across c and 8.1 along c). The plasmon is given for light polarised along c, where the crystal conducts best. That polarisation's ε₁ first rises through zero at 4.58 eV, but with an ε₂ of 2.5 that is too damped to count as a plasmon. With such a loss a zero counts only if its width is under a fifth of its energy, and this one's width is 1.11 eV. The lowest zero that is sharp, or has little loss, is the plasmon at 7.50 eV. By axis, the lowest plasmons are: none under 8 eV (a zero at 0.36 eV is too damped) across c and 7.50 eV (a zero at 4.58 eV is too damped) along c.", "Up to 8 eV, the mean ε₂ of the transitions between bands has local peaks of 5.3 at 1.2 eV and 10 at 3.0 eV. For light polarised along c, the ε₂ of the transitions between bands first reaches 1 at 0.47 eV. A clear window, in which it stays under 1 just above the plasmon, is looked for only where the plasmon lies under 5 eV.", "At 633 nm, by axis, ε is 10 + 3.5i across c and −13 + 6.0i along c. Depending on the polarisation, it reflects 29% across c and 80% along c, a contrast of 51 points.", "Between 0.5 and 5 eV, a small sphere of it in water absorbs with its most prominent peak at 4.48 eV, where its cross-section for each volume is 57 μm² per μm³ and ε is −0.41 + 2.8i for the polarisation that absorbs most. The sphere's plasmon needs ε₁ near −3.5 and a small ε₂.", "From 0.52 eV to 2.75 eV the crystal is hyperbolic: ε₁ is negative for one polarisation and positive for another, and in both larger in size than ε₂. The loss matters least at 1.51 eV, where ε is 8.0 + 2.8i across c and −23 + 8.0i along c. Its lower end is set by the positive ε₁, and just beyond it ε is 6.4 + 6.6i across c. Its upper end is set by the positive ε₁, and just beyond it ε is 11 + 11i across c.", "Its free electrons move almost only along one direction. Such a metal often opens a gap by a Peierls distortion, which needs a larger cell or less symmetry than the relaxation allows."]}, "run_times": {"this_property": ["r²SCAN+rVV10 single point with independent-particle optics (5 atoms, 504 k-points, 252-point k-mesh for the optics, 80 bands, k·p interpolation between the k-points): 52 s on 4 vCPUs (Intel Xeon)."]}}